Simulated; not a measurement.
{"material": "WGe₂ on GaP(001)", "family": "semiconductors under one contact", "design": {"semiconductor": "GaP", "face": "(001)", "contact": "WGe2"}, "name": "WGe₂ on GaP(001)", "semiconductor": "GaP", "semiconductor_face": "(001)", "contact": "WGe2", "contact_structure": "MoSi₂ type", "contact_space_group": "I4/mmm", "spin": "none, so any magnetic order is left out", "terminating_element": null, "segregated_element": null, "method": "Periodic cells of alternating semiconductor and contact, each with two interfaces and its own orientation of the contact, which takes the strain. The learned potential PET-MAD chose each cell's endings and arrangement. Our DFT code then relaxed all but the semiconductor's middle in r²SCAN (PAW, 480 eV). A barrier joins r²SCAN's Fermi level to the bulk's HSE06 band edges through the electrostatic potential in that middle, with spin–orbit coupling in the valence edge. It and the interface energy are means of the cell's two interfaces. The interface energy is against the bulk semiconductor and the strained contact, whose strain energy is the learned potential's, at the chemical potentials given, which are in the middle of any range that is left free, and against the pure element for any added atoms. That with no reservoir has each cell at the potentials that favour it least, of those that the two crystals allow. A relaxation has settled once its forces are under 0.12 eV/Å and the next step promises under 0.03 eV, or once they are under 0.35 eV/Å and two steps have gained under 0.03 eV.", "check_against_measurements": {"summary": "The calculated electron barriers were compared with 84 published values, for cleanly laid metals and a few silicides on 16 semiconductors, and their difference between two semiconductors under one contact was 0.42 eV off (root mean square), or 0.38 eV without two partly finished cases. Diamond, SiC, GaN and ZnO were then set aside, as their barriers had been 0.6 to 1.2 eV off in separate checks of changing the contact, and on the other eleven it was 0.30 eV off, against 0.58 eV for predicting none, with barriers that were 0.16 eV too low on average, and nearly 0.4 eV on ZnS, ZnTe and CdTe. The difference between two contacts on one III–V crystal was worse than predicting none, and so was that between two nitrides or other such compounds on Si or Ge. On Ge, counting a later comparison, six of the seven contacts that were calculated under 0.35 eV measure 0.49 to 0.60. The ordered alloys, InAs, GaSb, AlSb, AlP, BP, BAs, BeTe, CdSe, the polar faces of CdS, compound contacts on any of these but Si and Ge, hole barriers, interface energies and the effect of changing the face are unchecked.", "properties": {"electron barrier": {"bar": "missed, with an error in a change of 0.42 eV, against a bar of 0.40 and 1.50 for predicting no change, once two partly finished cases are counted", "least_change_taken_as_resolved": "0.45 eV"}}, "failed": {"a barrier's change between two contacts on one III–V crystal": "an error in a change of 0.22 eV, against a bar of 0.40 and 0.17 for predicting no change", "a barrier's change between two nitrides or other such compounds on Si or Ge": "an error in a change of 0.36 eV, against a bar of 0.40 and 0.26 for predicting no change"}}, "notes": ["with one cell, the barrier is that of the arrangement found, and another search could give a different one", "every interface is clean and at 0 K; the search lets the outer 3 to 4 Å of each crystal mix, which for a reactive metal can take up most or all of the contact, as that may be only 11 Å thick", "the search is short and can miss the lowest arrangement, and the barriers have no image lowering or band bending", "the k-mesh is shifted to leave out the zone's centre, so states at a band's very edge aren't sampled; a negative barrier means that the Fermi level lies in the band, and its size is rough", "VASP supplied the band edges' small steps from the k-mesh to the true extrema, and the spin–orbit shift"], "caution": "Some of these results are doubtful; see the notes after them.", "electron_barrier_eV": 0.88, "hole_barrier_eV": 1.36, "hse06_band_gap_eV": 2.23, "interface_energy_J_per_m2": 1.39, "interface_energy_with_no_reservoir_J_per_m2": 1.74, "values_are": "means over the cells", "cells_without_a_result": 0, "barrier_standard_error_eV": 0.15, "barrier_standard_error_is": "from the difference between a cell's two interfaces", "chemical_potentials_against_the_elements_eV": {"Ga": -0.53, "P": -0.53, "W": 0.13, "Ge": 0.13}, "cells": [{"contact_face": "(001)", "contact_strains_percent": [3.7, 3.7], "area_angstrom2": 59.4, "formula": "Ga32Ge41P36W15", "electron_barrier_eV": 0.88, "hole_barrier_eV": 1.36, "interface_energy_J_per_m2": 1.39, "rough_electron_barriers_at_the_semiconductors_upper_and_lower_faces_from_the_field_in_its_middle_eV": [1.02, 0.73], "k_mesh": [4, 4, 1], "largest_force_eV_per_angstrom": 0.068, "relaxation_settled": true, "thickest_mixed_layer_angstrom": 0.0, "contact_atoms": 56, "contact_atoms_over_3.6_angstrom_from_the_semiconductors": 47, "structure_from_the_learned_potential": {"lattice_angstrom": [[7.707, 0.0, 0.0], [0.0, 7.707, 0.0], [-3.38, 2.785, 40.456]], "species": ["W", "W", "W", "W", "W", "Ge", "Ge", "Ge", "Ge", "Ge", "Ge", "Ge", "Ge", "Ge", "Ge", "P", "P", "P", "P", "Ga", "Ga", "Ga", "Ga", "P", "P", "P", "P", "Ga", "Ga", "Ga", "Ga", "P", "P", "P", "P", "Ga", "Ga", "Ga", "Ga", "P", "P", "P", "P", "Ga", "Ga", "Ga", "Ga", "P", "P", "P", "P", "Ga", "Ga", "Ga", "Ga", "P", "P", "P", "P", "Ga", "Ga", "Ga", "Ga", "P", "P", "P", "P", "Ga", "Ga", "Ga", "Ga", "P", "P", "P", "P", "Ga", "Ga", "Ga", "Ga", "P", "P", "P", "P", "Ge", "Ge", "Ge", "Ge", "Ge", "Ge", "Ge", "Ge", "Ge", "Ge", "Ge", "W", "W", "W", "W", "W", "Ge", "Ge", "Ge", "Ge", "Ge", "Ge", "Ge", "Ge", "Ge", "Ge", "W", "W", "W", "W", "W", "Ge", "Ge", "Ge", "Ge", "Ge", "Ge", "Ge", "Ge", "Ge", "Ge"], "cartesian_positions_angstrom": [[4.707, 0.41, -15.516], [2.99, 3.433, -15.524], [0.003, 1.921, -15.511], [1.473, 6.554, -15.48], [6.236, 4.998, -15.477], [6.969, 7.299, -14.173], [0.737, 4.248, -14.183], [2.127, 1.448, -14.021], [5.618, 2.359, -13.993], [4.362, 4.52, -13.629], [3.358, 6.98, -13.631], [6.914, 7.646, -11.653], [0.785, 3.917, -11.658], [4.34, 7.616, -11.436], [3.358, 3.942, -11.431], [0.002, 1.928, -10.421], [0.001, 5.779, -10.303], [3.857, 1.927, -10.207], [3.854, 5.78, -10.013], [5.834, 1.99, -8.896], [1.877, 1.864, -8.896], [5.849, 5.7, -8.785], [1.859, 5.86, -8.784], [1.889, 3.839, -7.553], [5.82, 0.014, -7.554], [5.804, 3.816, -7.44], [1.905, 0.036, -7.441], [3.822, 3.849, -6.133], [3.887, 0.007, -6.134], [0.024, 3.845, -6.101], [-0.02, 0.011, -6.101], [3.854, 5.781, -4.769], [3.854, 1.927, -4.769], [0.0, 5.781, -4.769], [0.0, 1.927, -4.769], [5.781, 1.927, -3.406], [5.781, 5.781, -3.406], [1.927, 1.927, -3.406], [1.927, 5.781, -3.406], [5.781, 3.854, -2.044], [5.781, 0.0, -2.044], [1.927, 3.854, -2.044], [1.927, 0.0, -2.044], [0.0, 0.0, -0.681], [0.0, 3.854, -0.681], [3.854, 0.0, -0.681], [3.854, 3.854, -0.681], [0.0, 1.927, 0.681], [0.0, 5.781, 0.681], [3.854, 1.927, 0.681], [3.854, 5.781, 0.681], [1.927, 5.781, 2.044], [1.927, 1.927, 2.044], [5.781, 5.781, 2.044], [5.781, 1.927, 2.044], [1.927, 0.0, 3.406], [1.927, 3.854, 3.406], [5.781, 0.0, 3.406], [5.781, 3.854, 3.406], [3.854, 3.854, 4.769], [3.854, 0.0, 4.769], [7.708, 3.854, 4.769], [7.708, 0.0, 4.769], [3.856, 5.79, 6.14], [3.857, 1.914, 6.149], [7.704, 5.794, 6.121], [7.703, 1.913, 6.137], [1.915, 5.799, 7.472], [5.793, 5.8, 7.485], [1.92, 1.902, 7.491], [5.788, 1.916, 7.508], [1.908, 3.86, 8.79], [5.807, 3.873, 8.824], [1.907, 7.687, 8.914], [5.789, 7.694, 8.924], [3.841, 3.889, 10.085], [0.025, 3.836, 10.178], [3.844, 0.007, 10.265], [-0.001, 7.702, 10.323], [3.853, 2.03, 11.477], [3.84, 5.715, 11.589], [0.026, 1.978, 11.633], [0.019, 5.69, 11.67], [5.748, 4.991, 12.868], [5.724, 2.388, 12.95], [2.027, 2.462, 12.994], [1.97, 5.283, 13.084], [2.372, 0.175, 14.171], [4.897, 0.64, 14.868], [5.674, 5.858, 15.169], [6.899, 3.612, 15.581], [3.409, 2.624, 15.622], [0.366, 0.73, 15.669], [2.022, 5.486, 15.743], [2.733, 0.116, 16.987], [4.274, 4.692, 17.015], [7.493, 6.212, 17.038], [5.889, 1.656, 17.067], [1.255, 3.143, 17.084], [2.028, 5.465, 18.334], [6.626, 3.934, 18.264], [3.578, 2.369, 18.27], [0.497, 0.843, 18.299], [5.07, 7.031, 18.072], [2.821, 0.064, 19.682], [7.361, 6.264, 19.678], [4.356, 4.729, 19.675], [1.243, 3.159, 19.703], [5.858, 1.591, 19.698], [3.561, 2.393, 20.987], [0.475, 0.848, 21.033], [5.091, 7.016, 20.967], [2.014, 5.482, 21.01], [6.636, 3.93, 20.998], [2.745, 0.095, 22.32], [7.437, 6.254, 22.305], [4.318, 4.703, 22.302], [1.23, 3.15, 22.315], [5.911, 1.617, 22.321], [3.565, 2.387, 23.666], [0.472, 0.849, 23.882], [5.089, 7.024, 23.649], [2.005, 5.506, 23.766], [6.648, 3.906, 23.748]]}, "structure_relaxed_in_r2scan": {"lattice_angstrom": [[7.707, 0.0, 0.0], [0.0, 7.707, 0.0], [-3.387, 2.772, 40.493]], "species": ["W", "W", "W", "W", "W", "Ge", "Ge", "Ge", "Ge", "Ge", "Ge", "Ge", "Ge", "Ge", "Ge", "P", "P", "P", "P", "Ga", "Ga", "Ga", "Ga", "P", "P", "P", "P", "Ga", "Ga", "Ga", "Ga", "P", "P", "P", "P", "Ga", "Ga", "Ga", "Ga", "P", "P", "P", "P", "Ga", "Ga", "Ga", "Ga", "P", "P", "P", "P", "Ga", "Ga", "Ga", "Ga", "P", "P", "P", "P", "Ga", "Ga", "Ga", "Ga", "P", "P", "P", "P", "Ga", "Ga", "Ga", "Ga", "P", "P", "P", "P", "Ga", "Ga", "Ga", "Ga", "P", "P", "P", "P", "Ge", "Ge", "Ge", "Ge", "Ge", "Ge", "Ge", "Ge", "Ge", "Ge", "Ge", "W", "W", "W", "W", "W", "Ge", "Ge", "Ge", "Ge", "Ge", "Ge", "Ge", "Ge", "Ge", "Ge", "W", "W", "W", "W", "W", "Ge", "Ge", "Ge", "Ge", "Ge", "Ge", "Ge", "Ge", "Ge", "Ge"], "cartesian_positions_angstrom": [[4.725, 0.389, -15.522], [2.951, 3.46, -15.53], [0.004, 1.926, -15.506], [1.448, 6.538, -15.476], [6.248, 5.021, -15.473], [6.985, 7.347, -14.18], [0.713, 4.208, -14.189], [2.103, 1.506, -13.929], [5.671, 2.246, -13.866], [4.412, 4.493, -13.64], [3.328, 6.969, -13.644], [6.934, 7.672, -11.669], [0.77, 3.904, -11.674], [4.364, 7.654, -11.486], [3.344, 3.915, -11.48], [0.006, 1.932, -10.399], [0.004, 5.784, -10.324], [3.855, 1.929, -10.205], [3.855, 5.784, -10.071], [5.834, 2.001, -8.907], [1.88, 1.856, -8.903], [5.843, 5.698, -8.833], [1.87, 5.865, -8.831], [1.896, 3.845, -7.563], [5.817, 0.011, -7.566], [5.8, 3.83, -7.444], [1.911, 0.025, -7.442], [3.821, 3.85, -6.148], [3.891, 0.004, -6.149], [0.027, 3.847, -6.119], [-0.024, 0.007, -6.119], [3.854, 5.781, -4.769], [3.854, 1.927, -4.769], [0.0, 5.781, -4.769], [0.0, 1.927, -4.769], [5.781, 1.927, -3.406], [5.781, 5.781, -3.406], [1.927, 1.927, -3.406], [1.927, 5.781, -3.406], [5.781, 3.854, -2.044], [5.781, 0.0, -2.044], [1.927, 3.854, -2.044], [1.927, 0.0, -2.044], [0.0, 0.0, -0.681], [0.0, 3.854, -0.681], [3.854, 0.0, -0.681], [3.854, 3.854, -0.681], [0.0, 1.927, 0.681], [0.0, 5.781, 0.681], [3.854, 1.927, 0.681], [3.854, 5.781, 0.681], [1.927, 5.781, 2.044], [1.927, 1.927, 2.044], [5.781, 5.781, 2.044], [5.781, 1.927, 2.044], [1.927, 0.0, 3.406], [1.927, 3.854, 3.406], [5.781, 0.0, 3.406], [5.781, 3.854, 3.406], [3.854, 3.854, 4.769], [3.854, 0.0, 4.769], [7.708, 3.854, 4.769], [7.708, 0.0, 4.769], [3.862, 5.795, 6.132], [3.865, 1.918, 6.141], [7.71, 5.796, 6.12], [7.708, 1.919, 6.136], [1.925, 5.82, 7.48], [5.797, 5.817, 7.497], [1.931, 1.912, 7.496], [5.791, 1.923, 7.524], [1.936, 3.877, 8.781], [5.817, 3.89, 8.83], [1.917, 7.71, 8.908], [5.795, 7.71, 8.93], [3.856, 3.898, 10.118], [0.053, 3.863, 10.176], [3.845, 0.032, 10.287], [0.012, 7.747, 10.338], [3.877, 2.04, 11.511], [3.834, 5.744, 11.601], [0.062, 2.027, 11.636], [0.047, 5.727, 11.641], [5.773, 4.999, 12.813], [5.777, 2.451, 13.0], [2.072, 2.504, 13.063], [1.962, 5.397, 13.122], [2.291, 0.178, 14.114], [4.781, 0.36, 15.108], [5.784, 5.652, 15.165], [6.942, 3.255, 15.427], [3.433, 2.594, 15.611], [0.364, 0.702, 15.662], [1.926, 5.443, 15.763], [2.708, 0.102, 16.928], [4.205, 4.661, 16.996], [7.463, 6.251, 17.048], [5.877, 1.607, 17.091], [1.243, 3.142, 17.084], [1.988, 5.457, 18.352], [6.6, 3.917, 18.19], [3.552, 2.36, 18.266], [0.471, 0.83, 18.309], [5.03, 6.993, 18.069], [2.799, 0.062, 19.701], [7.329, 6.239, 19.704], [4.336, 4.706, 19.686], [1.202, 3.16, 19.721], [5.838, 1.594, 19.72], [3.543, 2.372, 20.998], [0.466, 0.837, 21.078], [5.068, 7.007, 20.969], [2.009, 5.469, 21.046], [6.61, 3.933, 21.01], [2.727, 0.076, 22.341], [7.425, 6.24, 22.333], [4.294, 4.7, 22.321], [1.216, 3.146, 22.338], [5.9, 1.613, 22.337], [3.554, 2.379, 23.685], [0.457, 0.841, 23.944], [5.071, 7.015, 23.67], [1.992, 5.487, 23.868], [6.637, 3.908, 23.833]]}}], "notes_on_the_results": {"notes": ["in cell 1 the two interfaces together are rich in the semiconductor's anions, as the search could choose among a face's endings and add atoms; a real contact with fewer to draw on could have another barrier", "the search could add or remove atoms at the chemical potentials given, as if from a reservoir, and the interface energy includes what that gained; had the two crystals been their only source, with pure elements left over, the same cells would give 1.74 J/m², or less if those elements reacted in turn"]}, "run_times": ["structure search with the learned potential PET-MAD (124 atoms): 611 s on 16 vCPUs (AMD EPYC).", "r²SCAN relaxation in our DFT code (124 atoms): 137 s on 16 vCPUs (AMD EPYC).", "r²SCAN single point in our DFT code (124 atoms): 584 s on 16 vCPUs (AMD EPYC)."]}